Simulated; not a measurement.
{"formula": "Cu2NiTe3", "space_group": "P2_1/m", "property": "electric field gradients and quadrupole couplings", "method": {"name": "r²SCAN+rVV10", "program": "our DFT code", "known_error": "In our tests on 74 crystals, 83 quadrupole couplings of various elements lay typically 10% from the measured ones, and within 25% four times in five, though small ones can be far off."}, "notes": ["The gradients are for atoms at rest. Vzz is the tensor's principal value of largest size. A coupling is the size of eQVzz/h, for the isotope's tabulated quadrupole moment Q (Stone, IAEA, INDC(NDS)-0833, 2021). A site's number counts its element's sites in the structure's order.", "Spin–orbit coupling is left out, which can move the gradients at and beside Te. In our tests it moved some heavy elements' by next to nothing, and Bi's in Bi₂Se₃ by over half.", "The gradient at Ni is less sure than the known error says. In our repeats of gradients over 0.3 × 10²¹ V/m² that passed our other checks, our DFT code's and VASP's sizes differed by over a quarter at 17 of 48 sites of Ni and 12 of 44 of Ir, against 4% of all others."], "caution": "Some of these results are doubtful; see the notes after them.", "values": {"sites": {"Cu1": {"Vzz_1e21_V_per_m2": 0.98, "asymmetry": 0.19, "Vzz_axis": "at 78° to its shortest bond (to Te)", "isotope": "63Cu", "quadrupole_coupling_size_MHz": 5.19, "highest_NQR_line_MHz": 2.61}, "Cu2": {"Vzz_1e21_V_per_m2": -1.93, "asymmetry": 0.4, "Vzz_axis": "at 15° to its shortest bond (to Te)", "isotope": "63Cu", "quadrupole_coupling_size_MHz": 10.3, "highest_NQR_line_MHz": 5.27}, "Ni": {"Vzz_1e21_V_per_m2": 2.15, "asymmetry": 0.23, "isotope": "61Ni", "quadrupole_coupling_size_MHz": 8.44, "highest_NQR_line_MHz": 4.25}, "Te1": {"Vzz_1e21_V_per_m2": -14.1, "asymmetry": 0.22}, "Te2": {"Vzz_1e21_V_per_m2": -20.0, "asymmetry": 0.78}, "Te3": {"Vzz_1e21_V_per_m2": -12.9, "asymmetry": 0.75}}}, "structure": {"cell": {"a": 7.405, "b": 3.737, "c": 9.737, "beta": 106.89}, "sites": [["Cu", "2e", 0.1065, 0.25, 0.0885], ["Cu", "2e", 0.6951, 0.25, 0.7113], ["Ni", "2e", 0.5421, 0.25, 0.4277], ["Te", "2e", 0.0669, 0.25, 0.8157], ["Te", "2e", 0.2326, 0.25, 0.4931], ["Te", "2e", 0.466, 0.25, 0.1627]], "relaxed_in": "r²SCAN+rVV10", "starting_structure": "a calculated one from the Open Quantum Materials Database"}, "ground_state": {"method": "r²SCAN+rVV10", "program": "our DFT code", "energy_above_hull_meV_per_atom": 79, "magnetic_order": "none"}, "notes_on_the_results": {"notes": ["At Cu1, a coarser mesh of k-points changes the gradient by 7%.", "By Löwdin's projections, Cu1's d orbitals hold 9.74 electrons, and dxy + dx²−y² − (dxz + dyz)/2 − dz² is +0.03, with z along the axis of Vzz; Cu2's d orbitals hold 9.73 electrons, and dxy + dx²−y² − (dxz + dyz)/2 − dz² is −0.03, with z along the axis of Vzz. These counts move charge from anions to cations, so they compare only between sites with like neighbours, and to about 0.03 electron. A positive imbalance makes Vzz more positive, but uneven p orbitals, which aren't counted, often outweigh it.", "At Ni, Te1, Te2 and Te3, a coarser mesh of k-points may change the gradient by up to a quarter, or by 0.04 × 10²¹ V/m² where it is small."]}, "run_times": {"this_property": ["Our DFT code, r²SCAN+rVV10 single point with electric field gradients, 2 runs (12 atoms): 16 s (330 k-points) and 39 s (770 k-points) on 16 vCPUs.", "Our DFT code, r²SCAN+rVV10 single point (12 atoms, 336 k-points): 27 s on 16 vCPUs (AMD EPYC).", "Together these used 22 vCPU-minutes."]}}